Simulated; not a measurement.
{"formula": "NbGe2", "space_group": "P6_222", "property": "dilute substitutional solute", "of": {"solute": "V"}, "method": {"name": "r²SCAN supercell, relaxed in a fixed cell and corrected for its strain", "program": "dft", "known_error": "In pure non-magnetic metals, plain r²SCAN missed 22 measured heats of solution by 0.13 eV on average and up to 0.5, 32 changes of volume by 0.6 Å³ and up to 3.8, with transition metals' the worst, and 18 bindings with a vacancy by 0.07 eV and up to 0.2, and all three heats at saturation were 0.3 to 0.7 eV too high; no compound was checked."}, "notes": ["One atom of V took the place of one of Nb or Ge in a supercell of 72 atoms that repeats every 10.0 Å, and the atoms were relaxed in the fixed cell. Each of two unlike sites was calculated."], "structure": {"cell": {"a": 4.979, "c": 6.776}, "sites": [["Nb", "3c", 0.5, 0, 0], ["Ge", "6i", 0.1633, 0.3266, 0]], "relaxed_in": "r²SCAN", "starting_structure": "a calculated one from the Materials Project"}, "values": {"replaces": "Nb", "heat_of_solution_from_its_element_eV": -0.25, "chemical_potential_of_the_replaced_atom_for_that_heat_from_its_element_eV": -0.99, "heat_of_solution_at_saturation_eV": 0.43, "change_of_volume_Å3_per_solute_atom": -3.9, "solute_moment_μB": 0.9}, "ground_state": {"method": "r²SCAN", "program": "dft", "energy_above_hull_meV_per_atom": 0, "magnetic_order": "none"}, "notes_on_the_results": {"notes": ["Its heat of solution on Nb is −0.25 eV, counted from bcc V (space group Im-3m), so dissolving it gives off heat. That is for the growth of the host that favours the solute most, with a chemical potential, counted from the element at 0 K, of −0.99 eV for Nb, in equilibrium with elemental Ge. The heat would be 0.83 eV on Ge, in the growth that favours each. So those differences needn't be site preferences. The V prefers the site of Nb to that of Ge by 1.15 eV where the host is grown poorest in Nb, and the site of Nb to that of Ge by 0.94 eV where it is poorest in Ge. At saturation the heat on Nb is 0.43 eV, with chemical potentials, counted from the elements at 0 K, of −0.67 eV for V and −0.99 eV for Nb, in equilibrium with elemental Ge and solid V₅Ge₃ from the Materials Project. The higher the heat at saturation, the less dissolves.", "With the V on Nb, relaxing moves the nearest atoms: 10 Ge by 0.03 Å inwards on average. The V stays on the site, and as nearest neighbours has 10 Ge at 2.63 to 2.88 Å. By the cell's stress and the host's bulk modulus, each atom of V would shrink the crystal by 3.9 Å³, or 24% of a mean atom's volume. The V has a moment of 0.93 μB. A real solute's may fluctuate or be screened, which this calculation can't show, and its size and heat depend on it. The cell has a net moment of 1.13 μB, along the solute's.", "On Ge the V would change the volume by +0.5 Å³, has next to no moment, and has 5 Ge at 2.65 to 2.91 Å and 5 Nb at 2.68 to 2.95 Å.", "No site between the atoms was calculated. Each cell was relaxed again after the V had been pushed 0.3 Å off its place, so that no symmetry could hold it. That gained no more than 0.02 eV. A lower form may still have been missed. Zero-point motion and the entropy of vibrations are left out."]}, "run_times": {"this_property": ["Choice of a supercell: 3 s on 16 vCPUs (AMD EPYC).", "r²SCAN single point, 3 runs (9 atoms, 1,440 k-points): 25 to 30 s each on 4 vCPUs (AMD EPYC), summing to 81 s.", "r²SCAN single point, 4 runs (72 atoms): from 1.7 min (18 k-points, spin-polarised) to 7.9 min (180 k-points, spin-polarised) on 16 vCPUs (AMD EPYC), summing to 17 min.", "r²SCAN relaxation in a fixed cell, 8 runs (72 atoms, 18 k-points): from 54 s (4 steps) to 5.0 min (spin-polarised, 6 steps) on 16 vCPUs (AMD EPYC), summing to 16 min.", "Together these used 9.0 vCPU-hours.", "Its runs, timed or not, include those on the perfect crystal, but not any shared ones behind its elements' energies and its competing phases."]}}